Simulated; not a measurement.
{"formula": "BaPtSi4", "space_group": "C2/m", "property": "Bader charges", "method": {"name": "r²SCAN, with Bader's analysis of the density", "program": "our DFT code", "known_error": "In our tests on over 100 crystals, our DFT code's and VASP's mean charges of an element differed by 0.01 e in the median, and by about 0.3 e at most, in perchlorates, where our DFT code's match a calculation with all the electrons."}, "notes": ["Sites are numbered by element in the order of the structure's list, and are given only where an element's atoms differ by 0.05 e or more.", "A Bader charge is not an oxidation state: in a salt it's usually smaller, and in an alloy it also counts how the atoms share the space.", "Our own script averages the atoms' charges, and gives any maximum of the density on a bond between two like atoms of a non-metal or metalloid to those atoms.", "Electrons between the atoms, as in an electride, count as an atom's unless the density has a maximum there.", "The values leave out spin–orbit coupling."], "structure": {"cell": {"a": 10.644, "b": 6.06, "c": 8.643, "beta": 119.47}, "sites": [["Ba", "4i", 0.1802, 0, 0.7771], ["Pt", "4i", 0.4704, 0, 0.201], ["Si", "4g", 0, 0.2419, 0], ["Si", "4i", 0.2195, 0, 0.1883], ["Si", "8j", 0.1379, 0.2065, 0.3714]], "relaxed_in": "r²SCAN", "starting_structure": "a calculated one from the Alexandria database"}, "values": {"mean_charges_e": {"Ba": 1.23, "Pt": -1.43, "Si": 0.05}, "charges_of_unlike_sites_e": {"Si1": 0.38, "Si2": -0.28, "Si3": 0.05}, "mean_basin_volumes_Å3": {"Ba": 23.5, "Pt": 26.2, "Si": 17.9}}, "ground_state": {"method": "r²SCAN", "program": "our DFT code", "energy_above_hull_meV_per_atom": 110, "magnetic_order": "none"}, "run_times": {"this_property": ["Our DFT code, r²SCAN single point with Bader charges (12 atoms, 384 k-points): 11 s on 16 vCPUs (AMD EPYC)."]}}